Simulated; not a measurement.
{"formula": "NaMgNpCl6", "space_group": "P-31c", "property": "Bader charges", "method": {"name": "r²SCAN+U (U = 1 eV on Np), with Bader's analysis of the density", "program": "our DFT code", "known_error": "In our tests on over 100 crystals, our DFT code's and VASP's mean charges of an element differed by 0.01 e in the median, and by about 0.3 e at most, in perchlorates, where our DFT code's match a calculation with all the electrons."}, "notes": ["A Bader charge is not an oxidation state: in a salt it's usually smaller, and in an alloy it also counts how the atoms share the space.", "Our own script averages the atoms' charges, and gives any maximum of the density on a bond between two like atoms of a non-metal or metalloid to those atoms.", "The values leave out spin–orbit coupling.", "The remaining notes are on the crystal's structure and ground state.", "The ground state's moments on neptunium are the spins alone, without the orbital moments that spin–orbit coupling brings. The real moments on neptunium, and their order, may be quite different, or they may vanish.", "With spin–orbit coupling a gap in r²SCAN+U is usually too narrow, so it needn't be nearer the real one than the gap without.", "r²SCAN+U can choose the wrong magnetic order, or give one to a crystal that really has none."], "caution": "The crystal's structure or ground state is in some doubt; see the notes after the results.", "structure": {"cell": {"a": 6.811, "c": 12.037}, "sites": [["Na", "2b", 0, 0, 0], ["Mg", "2c", "1/3", "2/3", 0.25], ["Np", "2d", "2/3", "1/3", 0.25], ["Cl", "12i", 0.0282, 0.3642, 0.1313]], "relaxed_in": "r²SCAN+U (U = 1 eV on Np)", "starting_structure": "a calculated one from the Alexandria database"}, "values": {"mean_charges_e": {"Na": 0.9, "Mg": 1.74, "Np": 2.13, "Cl": -0.8}, "mean_basin_volumes_Å3": {"Na": 10.0, "Mg": 5.5, "Np": 21.5, "Cl": 33.9}}, "ground_state": {"method": "r²SCAN+U", "program": "our DFT code", "energy_above_hull_meV_per_atom": 50, "magnetic_order": "ferromagnetic", "kind_of_order_is_decided_in_this_method": false}, "notes_on_the_results": {"notes": ["The remaining notes are on the crystal's structure and ground state.", "The magnetic order is undecided, since the lowest states are too close to rank with confidence."]}, "run_times": {"this_property": ["Our DFT code, r²SCAN+U single point with Bader charges (18 atoms, 75 k-points, spin-polarised): 36 s on 16 vCPUs (Intel Xeon)."]}}